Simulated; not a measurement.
{"formula": "Mg3ReN4", "space_group": "Pmn2_1", "property": "relaxed structure and formation energy", "method": {"name": "r²SCAN", "program": "dft", "known_error": "On compounds other than oxides and halides in our tests, it missed measured formation enthalpies by 0.06 eV per atom and volumes by 1.6% on average. Its competing phases and elements may have used any of our builds. Put on one zero, their energies agreed within 0.13 meV per atom in nine of ten, but about one magnetic run in fifty ended in another state."}, "notes": ["A learned potential took the relaxation's first steps, and DFT finished it. No distortion of lower symmetry was looked for, except any that an order of spins or orbitals brings, so the crystal may be unstable against one.", "The values with spin–orbit coupling rest on a further run, with no atom moved and the spins started along c. All the others leave it out.", "The hull is built from a list of measured and predicted phases of these elements, in the same method. Most of those were relaxed by a learned potential and then loosely by DFT, which in a few left the potential's cell as it was.", "In our tests the cohesive energies of 22 transition metals missed by 0.4 eV per atom on average, and a compound carries its elements' errors in proportion.", "A label such as Mg1 counts that element's sites, in the structure's order.", "The formation energy is relative to hcp Mg, hcp Re and N₂ molecules.", "Our list of phases has no other structure of this formula, so none was compared.", "The magnetic orders were compared without spin–orbit coupling, which is strong on Re, and can change which is lowest.", "r²SCAN can choose the wrong magnetic order, or give one to a crystal that really has none."], "caution": "Some of these results are doubtful; see the notes after them.", "values": {"formation_energy_eV_per_atom": -0.769, "energy_above_hull_meV_per_atom": 16, "cohesive_energy_eV_per_atom": 4.75, "band_gap_eV": 0.07, "gap_is_direct": false, "least_direct_gap_eV": 0.16, "density_g_per_cm3": 5.09, "volume_Å3_per_atom": 12.86, "magnetic_order": "ferromagnetic", "kind_of_order_is_decided_in_this_method": true, "net_moment_μB_per_formula_unit": 1.0, "formation_energy_with_spin_orbit_eV_per_atom": -0.762, "band_gap_with_spin_orbit_eV": 0.0, "dimensions_of_bonding": 3, "is_polar": true, "nearest_neighbours_Å": {"Re–N": 1.86, "Mg–N": 2.06}, "neighbours": {"Mg1": "4 N (1 at 2.09, 2 at 2.10 and 1 at 2.12 Å) [MgN₄ tetrahedron, angles 106 to 119°]", "Mg2": "4 N (1 at 2.06, 2 at 2.09 and 1 at 2.11 Å) [MgN₄ tetrahedron, angles 106 to 115°]", "Re": "4 N (3 at 1.86 and 1 at 1.87 Å) [ReN₄ tetrahedron, angles 106 to 114°]", "N1": "1 Re at 1.87 Å and 3 Mg (2 at 2.09 and 1 at 2.12 Å)", "N2": "1 Re at 1.86 Å and 3 Mg (2 at 2.06 and 1 at 2.09 Å)", "N3": "1 Re at 1.86 Å and 3 Mg (1 at 2.09, 1 at 2.10 and 1 at 2.11 Å)"}, "shortest_distances_of_other_pairs_Å": {"Mg–Re": 3.2, "Mg–Mg": 3.26}, "lowest_mixture_of_other_formulas": [{"formula": "Mg4ReN5", "space_group": "P-1", "share_of_atoms": 0.938, "formation_energy_eV_per_atom": -0.832, "structure_is_from": "our own calculations"}, {"formula": "Re3N", "space_group": "P-6m2", "share_of_atoms": 0.042, "formation_energy_eV_per_atom": -0.103, "structure_is_from": "the Materials Project"}, {"formula": "N2", "space_group": "Pa-3", "share_of_atoms": 0.021, "formation_energy_eV_per_atom": -0.016, "structure_is_from": "the Materials Project"}], "energy_above_that_mixture_meV_per_atom": 16}, "structure": {"cell": {"a": 6.751, "b": 5.786, "c": 5.269}, "sites": [["Mg", "2a", 0, 0.1558, 0], ["Mg", "4b", 0.2475, 0.3343, 0.4983], ["Re", "2a", 0, 0.8303, 0.4915], ["N", "2a", 0, 0.1379, 0.5989], ["N", "2a", 0, 0.8176, 0.1393], ["N", "4b", 0.2313, 0.6835, 0.5984]], "relaxed_in": "r²SCAN", "before_relaxation": {"source": "a calculated one from the Open Quantum Materials Database", "space_group": "Pmn2_1", "cell": {"a": 6.711, "b": 5.812, "c": 5.298}, "sites": [["Mg", "2a", 0, 0.1589, 0], ["Mg", "4b", 0.2485, 0.3326, 0.4993], ["Re", "2a", 0, 0.8311, 0.4931], ["N", "2a", 0, 0.1392, 0.6008], ["N", "2a", 0, 0.824, 0.1392], ["N", "4b", 0.232, 0.6781, 0.6023]]}}, "notes_on_the_results": {"notes": ["Through its 4 N, each Mg shares corners with 8 Mg (Mg–N–Mg 102 to 112°) and 4 Re. Through its 4 N, Re shares corners with 12 Mg.", "The relaxed crystal is itself among the listed phases, one from OQMD.", "The band gap is indirect, from a point near k = (0.5, 0.19, 0.09) to a point near k = (0.5, 0.19, 0.5). Both edges of the gap belong to the majority spin. The least direct gap within one spin lies at a point near k = (0.48, 0.21, 0.13). Here k is in the reciprocal axes of the conventional cell.", "With spin–orbit coupling any gap is at most 0.04 eV.", "Calculated moments can open a gap as narrow as this crystal's in one that is really a metal, as r²SCAN's do in TaSe₂, though a real gap may also be wider."]}, "run_times": {"relaxation_and_ground_state": ["The learned potential PET-MAD, first guess at the structure, which DFT may not use (16 atoms): 11 s on 4 vCPUs (AMD EPYC).", "r²SCAN single point, 6 runs: from 9 s (16 atoms, 160 k-points, light settings) to 82 s (16 atoms, 256 k-points, spin-polarised) on 4 vCPUs, summing to 4.4 min.", "r²SCAN single point, 10 runs (spin-polarised): from 9 s (16 atoms, 160 k-points, light settings) to 50 s (32 atoms, 240 k-points) on 16 vCPUs, summing to 3.9 min.", "r²SCAN single point, 4 runs (32 atoms, spin-polarised): from 3 s (90 k-points, light settings) to 5 s (240 k-points) on one H100 GPU, summing to 15 s.", "r²SCAN relaxation, 3 runs (spin-polarised, 6 steps): from 2.1 min to 3.4 min (both of those: 32 atoms, 48 k-points) on 4 vCPUs (Intel Xeon), summing to 7.9 min.", "r²SCAN single point with band energies, 3 runs (16 atoms, spin-polarised): from 28 s (144 k-points, bands at 20 k-points) to 99 s (480 k-points, bands at 213 k-points) on 4 vCPUs (AMD EPYC), summing to 3.4 min.", "r²SCAN single point with band energies (16 atoms, 480 k-points, bands at 32 k-points, spin-polarised): 40 s on 16 vCPUs (Intel Xeon).", "r²SCAN+SOC single point with band energies (16 atoms, 144 k-points, bands at 20 k-points): 10 s on one H100 GPU.", "Together these used 2.3 vCPU-hours and 25 s of an H100."]}}